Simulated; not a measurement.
{"material": "KTaO₃/NaTa₀.₅Nb₀.₅O₃ on KTa₀.₂₅Nb₀.₇₅O₃(001)", "family": "junctions of perovskite oxides", "design": {"substrate": "KTa0.25Nb0.75O3", "face": "001", "first": "KTaO3", "second": "NaTa0.5Nb0.5O3"}, "junction": "KTaO₃/NaTa₀.₅Nb₀.₅O₃ on KTa₀.₂₅Nb₀.₇₅O₃(001)", "structure": "perovskite", "substrate": "KTa₀.₂₅Nb₀.₇₅O₃", "face": "(001)", "method": {"program": "dft", "version": "0.2.0 for most permittivities and relaxations of superlattices", "settings": "PAW at 520 eV. Each layer is relaxed in r²SCAN as a strained bulk crystal. Its band edges are those of a dielectric-dependent hybrid, which is PBE0 with its share of exact exchange set once to the inverse of the layer's electronic permittivity in r²SCAN. r²SCAN adds the shifts from a finer k-mesh and from spin–orbit coupling. The potentials at the atoms of an r²SCAN superlattice line up the two layers, whose middles are held while the interfaces relax, and the barriers are the mean of its two interfaces'."}, "check_against_measurements": {"summary": "The barrier for holes was compared with five measured junctions (Schafranek et al., 2011; Treske et al., 2015; Baniecki et al., 2017; Kim et al., 2019; Hoffmann et al., 2026), which are too few for a verdict. Two of the five are photoemission values that their authors think 0.3 and 0.4 eV too small, and two more junctions were left out since laboratories disagree. Its mean error was 0.58 eV in a value, more than the measured values' mean size of 0.34 eV, and 0.43 eV in a change between two junctions, which beats predicting no change (0.73 eV) only through one of the five. Two barriers calculated as 1.1 eV were measured as 0.16 and 0.30 eV, and one calculated as −0.54 eV as 0.15 eV. HSE06, which hadn't been chosen beforehand, did better on the same five, with 0.37 eV in a value and 0.16 eV in a change. The barrier for electrons did worse than predicting no change, with a mean error of 1.2 eV on six junctions, whose values were derived from valence offsets and gaps, or from tunnelling fits that their authors call underestimates (Kim et al., 2017 and 2019; Cho et al., 2021). Alloys and the gaps are unchecked.", "properties": {"barrier for holes": {"bar": "missed, with too few cases, an error in a change of 0.43 eV, against a bar of 0.35 and 0.73 for predicting no change, and an error in a value of 0.58 eV, against a bar of 0.17", "least_change_taken_as_resolved": "0.75 eV"}}, "failed": {"barrier for electrons": "an error in a change of 0.83 eV, against a bar of 0.13 and 0.27 for predicting no change"}}, "warnings": "An alloy is one small ordered cell, the interfaces are undoped, and the atoms don't vibrate. Whether a layer could be grown, or would relax its strain, separate or take another structure, is untested. Each bulk layer keeps a centre of inversion, so a ferroelectric is calculated unpolarised. The superlattice's free planes can polarise. In five junctions with a titanate, barring their moves in the plane changed the r²SCAN line-up by up to 0.05 eV. Relaxed in the DFT code's r²SCAN, eleven alloys' lattice constants lay from 0.1% below to 0.8% above the interpolated ones, so an alloy's strains can be out by that much. Two B cations in equal amounts are in rock-salt order, whose gap may be far from a random alloy's. The layers share an AO plane at one interface and a BO₂ plane at the other, and the barriers are the mean of the two. Those planes leave no charge even where the cations' valences differ, so any electron gas is left out.", "definitions": "The barrier for electrons is the second layer's conduction edge less the first's, and that for holes is the first's valence edge less the second's. Of the four methods, the last is the result, and the only one that the check against measurements speaks of. The substrate only sets the lattice in the plane. Strain is positive under tension, against a lattice that in an alloy is interpolated linearly between calculated ones.", "barriers_from_the_first_layer_into_the_second_eV": {"r²SCAN": {"electrons": -0.135, "holes": -0.064}, "HSE06": {"electrons": -0.144, "holes": -0.089}, "dielectric-dependent hybrid": {"electrons": -0.169, "holes": -0.149}, "that hybrid with spin–orbit coupling": {"electrons": -0.078, "holes": -0.145}}, "calculated_alignment": "between straddling and staggered, as one barrier is under 0.1 eV", "layers": [{"material": "KTaO₃", "is_an_ordered_model_of_an_alloy": false, "strains_along_the_cell_vectors_in_the_plane_percent": [0.11, 0.11], "principal_strains_in_the_plane_percent": [0.11, 0.11], "strain_along_the_growth_percent": -0.03, "mean_bonds_A": {"Ta–O": 1.996}, "mean_B_O_B_angles_degrees": {"in the plane": 180.0, "across the plane": 180.0}, "electronic_permittivity_r2scan": 4.91, "share_of_exact_exchange": 0.204, "orbitals_of_the_edges_r2scan": {"valence": {"O 2p": 1.0}, "conduction": {"Ta 5d": 1.0}}, "gap_eV": {"r²SCAN": 2.619, "HSE06": 3.571, "dielectric-dependent hybrid": 3.914, "that hybrid with spin–orbit coupling": 3.768}, "structure_before_relaxing_A": {"symbols": ["O", "O", "O", "O", "O", "O", "O", "O", "O", "O", "O", "O", "Ta", "Ta", "Ta", "Ta", "K", "K", "K", "K"], "cell": [[5.649, 0.0, 0.0], [0.0, 5.649, 0.0], [0.0, 0.0, 7.974913]], "positions": [[1.271025, 1.553475, -0.199383], [4.095525, 1.271025, 0.199383], [1.553475, 4.377975, -0.199383], [4.377975, 4.095525, 0.199383], [0.282436, 0.0, 1.993728], [2.542064, 2.8245, 1.993728], [1.271025, 1.553475, 4.18684], [4.095525, 1.271025, 3.788074], [1.553475, 4.377975, 4.18684], [4.377975, 4.095525, 3.788074], [-0.282436, 0.0, 5.981185], [3.106936, 2.8245, 5.981185], [0.0, 0.0, 0.0], [2.8245, 2.8245, 0.0], [0.0, 0.0, 3.987457], [2.8245, 2.8245, 3.987457], [2.8245, 0.0, 1.993728], [0.0, 2.8245, 1.993728], [2.8245, 0.0, 5.981185], [0.0, 2.8245, 5.981185]]}, "structure_after_relaxing_A": {"symbols": ["O", "O", "O", "O", "O", "O", "O", "O", "O", "O", "O", "O", "Ta", "Ta", "Ta", "Ta", "K", "K", "K", "K"], "cell": [[5.649, 0.0, 0.0], [0.0, 5.649, 0.0], [0.0, 0.0, 7.97728]], "positions": [[1.41225, 1.412257, 7.977248], [4.23675, 1.412243, 3.2e-05], [1.41225, 4.236757, 7.977248], [4.23675, 4.236743, 3.2e-05], [3.2e-05, -4.9e-05, 1.99432], [2.824468, 2.824451, 1.99432], [1.41225, 1.412257, 3.988672], [4.23675, 1.412243, 3.988608], [1.41225, 4.236757, 3.988672], [4.23675, 4.236743, 3.988608], [5.648968, 4.9e-05, 5.98296], [2.824532, 2.824549, 5.98296], [0.0, -0.0, 0.0], [2.8245, 2.8245, 0.0], [0.0, -0.0, 3.98864], [2.8245, 2.8245, 3.98864], [2.824524, -3.4e-05, 1.99432], [-2.4e-05, 2.824466, 1.99432], [2.824476, 3.4e-05, 5.98296], [2.4e-05, 2.824534, 5.98296]]}}, {"material": "NaTa₀.₅Nb₀.₅O₃", "is_an_ordered_model_of_an_alloy": true, "strains_along_the_cell_vectors_in_the_plane_percent": [2.88, 2.88], "principal_strains_in_the_plane_percent": [2.88, 2.88], "strain_along_the_growth_percent": -0.54, "mean_bonds_A": {"Ta–O": 1.997, "Nb–O": 2.001}, "mean_B_O_B_angles_degrees": {"in the plane": 165.0, "across the plane": 157.6}, "electronic_permittivity_r2scan": 5.18, "share_of_exact_exchange": 0.193, "orbitals_of_the_edges_r2scan": {"valence": {"O 2p": 0.999}, "conduction": {"O 2p": 0.033, "Ta 5d": 0.398, "Nb 4d": 0.567}}, "gap_eV": {"r²SCAN": 2.419, "HSE06": 3.338, "dielectric-dependent hybrid": 3.597, "that hybrid with spin–orbit coupling": 3.544}, "structure_before_relaxing_A": {"symbols": ["O", "O", "O", "O", "O", "O", "O", "O", "O", "O", "O", "O", "Ta", "Nb", "Nb", "Ta", "Na", "Na", "Na", "Na"], "cell": [[5.649, 0.0, 0.0], [0.0, 5.649, 0.0], [0.0, 0.0, 7.634934]], "positions": [[1.271025, 1.553475, -0.19086], [4.095525, 1.271025, 0.19086], [1.553475, 4.377975, -0.19086], [4.377975, 4.095525, 0.19086], [0.28247, 0.0, 1.908734], [2.54203, 2.8245, 1.908734], [1.271025, 1.553475, 4.008327], [4.095525, 1.271025, 3.626607], [1.553475, 4.377975, 4.008327], [4.377975, 4.095525, 3.626607], [-0.28247, 0.0, 5.726201], [3.10697, 2.8245, 5.726201], [0.0, 0.0, 0.0], [2.8245, 2.8245, 0.0], [0.0, 0.0, 3.817467], [2.8245, 2.8245, 3.817467], [2.8245, 0.0, 1.908734], [0.0, 2.8245, 1.908734], [2.8245, 0.0, 5.726201], [0.0, 2.8245, 5.726201]]}, "structure_after_relaxing_A": {"symbols": ["O", "O", "O", "O", "O", "O", "O", "O", "O", "O", "O", "O", "Ta", "Nb", "Nb", "Ta", "Na", "Na", "Na", "Na"], "cell": [[5.649, 0.0, 0.0], [0.0, 5.649, 0.0], [0.003053, 0.0, 7.7239]], "positions": [[1.413863, 1.408914, 7.460574], [4.240738, 1.411421, 0.263326], [1.411315, 4.237579, 7.460574], [4.23819, 4.240086, 0.263325], [0.383761, -0.000538, 1.932379], [2.442266, 2.823962, 1.929571], [1.417764, 1.413079, 4.125275], [4.236836, 1.415586, 3.598625], [1.415216, 4.233414, 4.125275], [4.234289, 4.235921, 3.598624], [5.268292, 0.000538, 5.791521], [3.209787, 2.825038, 5.794328], [-0.0, 0.0, -0.0], [2.8245, 2.8245, -0.0], [0.001526, 0.0, 3.86195], [2.826026, 2.8245, 3.86195], [2.866512, 0.001169, 1.931638], [-0.040486, 2.825669, 1.930312], [2.78554, -0.001169, 5.792262], [0.043539, 2.823331, 5.793587]]}}], "superlattice": {"thicknesses_A": {"KTaO₃": 21.9, "NaTa₀.₅Nb₀.₅O₃": 25.1}, "atoms_held": [1, 3, 6, 8, 11, 14, 17, 20, 23, 26, 29, 31, 34, 36, 39, 42, 45, 48, 51, 53, 56, 59, 63, 66, 70, 73, 76, 79, 82, 85, 89, 92, 95, 98, 102, 105, 108, 111, 115, 118], "structure_before_relaxing_A": {"symbols": ["O", "O", "O", "O", "O", "O", "O", "O", "O", "O", "O", "O", "O", "O", "O", "O", "O", "O", "O", "O", "O", "O", "O", "O", "O", "O", "O", "O", "O", "O", "O", "O", "O", "Ta", "Ta", "Ta", "Ta", "Ta", "Ta", "Ta", "Ta", "Ta", "Ta", "Ta", "K", "K", "K", "K", "K", "K", "K", "K", "K", "K", "K", "O", "O", "O", "O", "O", "O", "O", "O", "O", "O", "O", "O", "O", "O", "O", "O", "O", "O", "O", "O", "O", "O", "O", "O", "O", "O", "O", "O", "O", "O", "O", "O", "O", "O", "O", "O", "O", "O", "O", "Ta", "Ta", "Ta", "Nb", "Nb", "Nb", "Nb", "Nb", "Nb", "Nb", "Ta", "Ta", "Ta", "Na", "Na", "Na", "Na", "Na", "Na", "Na", "Na", "Na", "Na", "Na", "Na", "Na"], "cell": [[5.649, 0.0, 0.0], [0.0, 5.649, 0.0], [0.009922, 0.0, 47.040195]], "positions": [[1.422172, 1.412257, 47.040163], [1.41225, 1.412257, 7.977248], [1.41225, 1.412257, 15.954528], [4.23675, 1.412243, 7.977312], [4.23675, 1.412243, 15.954592], [1.422172, 4.236757, 47.040163], [1.41225, 4.236757, 7.977248], [1.41225, 4.236757, 15.954528], [4.23675, 4.236743, 7.977312], [4.23675, 4.236743, 15.954592], [5.649032, 5.648951, 1.99432], [5.649032, 5.648951, 9.9716], [5.649032, 5.648951, 17.94888], [2.824468, 2.824451, 1.99432], [2.824468, 2.824451, 9.9716], [2.824468, 2.824451, 17.94888], [1.41225, 1.412257, 3.988672], [1.41225, 1.412257, 11.965952], [1.41225, 1.412257, 19.943232], [4.23675, 1.412243, 3.988608], [4.23675, 1.412243, 11.965888], [4.23675, 1.412243, 19.943168], [1.41225, 4.236757, 3.988672], [1.41225, 4.236757, 11.965952], [1.41225, 4.236757, 19.943232], [4.23675, 4.236743, 3.988608], [4.23675, 4.236743, 11.965888], [4.23675, 4.236743, 19.943168], [5.648968, 4.9e-05, 5.98296], [5.648968, 4.9e-05, 13.96024], [2.824532, 2.824549, 5.98296], [2.824532, 2.824549, 13.96024], [2.824532, 2.824549, 21.93752], [-0.0, -0.0, -0.0], [5.649, -0.0, 7.97728], [5.649, -0.0, 15.95456], [2.8245, 2.8245, 7.97728], [2.8245, 2.8245, 15.95456], [5.649, -0.0, 3.98864], [5.649, -0.0, 11.96592], [5.649, -0.0, 19.9432], [2.8245, 2.8245, 3.98864], [2.8245, 2.8245, 11.96592], [2.8245, 2.8245, 19.9432], [2.824524, 5.648966, 1.99432], [2.824524, 5.648966, 9.9716], [2.824524, 5.648966, 17.94888], [5.648976, 2.824466, 1.99432], [5.648976, 2.824466, 9.9716], [5.648976, 2.824466, 17.94888], [2.824476, 3.4e-05, 5.98296], [2.824476, 3.4e-05, 13.96024], [5.649024, 2.824534, 5.98296], [5.649024, 2.824534, 13.96024], [5.649024, 2.824534, 21.93752], [1.411573, 1.408914, 23.605169], [1.414626, 1.408914, 31.329069], [1.417679, 1.408914, 39.052969], [4.241501, 1.411421, 24.131821], [4.244554, 1.411421, 31.855721], [4.247607, 1.411421, 39.579621], [4.240738, 1.411421, 0.263326], [1.409025, 4.237579, 23.605169], [1.412078, 4.237579, 31.329069], [1.415131, 4.237579, 39.052969], [4.238953, 4.240086, 24.13182], [4.242006, 4.240086, 31.85572], [4.245059, 4.240086, 39.57962], [4.23819, 4.240086, 0.263325], [0.384524, 5.648462, 25.800874], [0.387577, 5.648462, 33.524774], [0.39063, 5.648462, 41.248674], [2.443029, 2.823962, 25.798066], [2.446082, 2.823962, 33.521966], [2.449135, 2.823962, 41.245866], [1.418527, 1.413079, 27.99377], [1.42158, 1.413079, 35.71767], [1.424633, 1.413079, 43.44157], [4.237599, 1.415586, 27.46712], [4.240652, 1.415586, 35.19102], [4.243705, 1.415586, 42.91492], [1.415979, 4.233414, 27.99377], [1.419032, 4.233414, 35.71767], [1.422085, 4.233414, 43.44157], [4.235052, 4.235921, 27.467119], [4.238105, 4.235921, 35.191019], [4.241158, 4.235921, 42.914919], [5.266002, 0.000538, 21.936116], [5.269055, 0.000538, 29.660016], [5.272108, 0.000538, 37.383916], [5.275161, 0.000538, 45.107816], [3.21055, 2.825038, 29.662823], [3.213603, 2.825038, 37.386723], [3.216656, 2.825038, 45.110623], [5.649763, -0.0, 23.868495], [5.652816, -0.0, 31.592395], [5.655869, -0.0, 39.316295], [2.825263, 2.8245, 23.868495], [2.828316, 2.8245, 31.592395], [2.831369, 2.8245, 39.316295], [2.8245, 2.8245, 0.0], [5.651289, -0.0, 27.730445], [5.654342, -0.0, 35.454345], [5.657395, -0.0, 43.178245], [2.826789, 2.8245, 27.730445], [2.829842, 2.8245, 35.454345], [2.832895, 2.8245, 43.178245], [2.867275, 0.001169, 25.800133], [2.870328, 0.001169, 33.524033], [2.873381, 0.001169, 41.247933], [5.609277, 2.825669, 25.798807], [5.61233, 2.825669, 33.522707], [5.615383, 2.825669, 41.246607], [2.78325, 5.647831, 21.936857], [2.786303, 5.647831, 29.660757], [2.789356, 5.647831, 37.384657], [2.792409, 5.647831, 45.108557], [0.044302, 2.823331, 29.662082], [0.047355, 2.823331, 37.385982], [0.050408, 2.823331, 45.109882]]}, "structure_after_relaxing_A": {"symbols": ["O", "O", "O", "O", "O", "O", "O", "O", "O", "O", "O", "O", "O", "O", "O", "O", "O", "O", "O", "O", "O", "O", "O", "O", "O", "O", "O", "O", "O", "O", "O", "O", "O", "Ta", "Ta", "Ta", "Ta", "Ta", "Ta", "Ta", "Ta", "Ta", "Ta", "Ta", "K", "K", "K", "K", "K", "K", "K", "K", "K", "K", "K", "O", "O", "O", "O", "O", "O", "O", "O", "O", "O", "O", "O", "O", "O", "O", "O", "O", "O", "O", "O", "O", "O", "O", "O", "O", "O", "O", "O", "O", "O", "O", "O", "O", "O", "O", "O", "O", "O", "O", "Ta", "Ta", "Ta", "Nb", "Nb", "Nb", "Nb", "Nb", "Nb", "Nb", "Ta", "Ta", "Ta", "Na", "Na", "Na", "Na", "Na", "Na", "Na", "Na", "Na", "Na", "Na", "Na", "Na"], "cell": [[5.649, 0.0, 0.0], [0.0, 5.649, 0.0], [0.009922, 0.0, 47.040195]], "positions": [[1.381579, 1.423117, 46.917268], [1.41225, 1.412257, 7.977248], [1.402129, 1.414774, 15.944397], [4.23675, 1.412243, 7.977312], [4.227069, 1.41264, 15.96128], [1.412789, 4.246971, 46.927397], [1.41225, 4.236757, 7.977248], [1.402264, 4.236701, 15.942822], [4.23675, 4.236743, 7.977312], [4.226735, 4.239026, 15.959937], [5.696651, 5.648026, 1.993055], [5.649032, 5.648951, 9.9716], [5.67613, 5.64824, 17.943847], [2.758339, 2.816611, 2.00898], [2.824468, 2.824451, 9.9716], [2.793077, 2.828773, 17.94248], [1.406063, 1.407545, 4.012098], [1.41225, 1.412257, 11.965952], [1.430209, 1.403634, 19.994611], [4.232072, 1.410728, 3.974545], [4.23675, 1.412243, 11.965888], [4.242228, 1.414484, 19.888931], [1.405809, 4.235678, 4.009328], [1.41225, 4.236757, 11.965952], [1.430503, 4.250399, 20.002129], [4.231405, 4.23331, 3.972633], [4.23675, 4.236743, 11.965888], [4.241209, 4.241503, 19.89965], [5.637575, -0.002127, 5.984023], [5.648968, 4.9e-05, 13.96024], [2.829442, 2.823447, 5.986368], [2.824532, 2.824549, 13.96024], [2.951267, 2.808336, 21.897632], [0.102727, 0.008263, -0.002193], [5.649, 0.0, 7.97728], [5.666221, 0.003799, 15.952222], [2.8245, 2.8245, 7.97728], [2.837779, 2.828667, 15.95131], [5.704072, -0.002119, 3.992219], [5.649, 0.0, 11.96592], [5.569269, 0.01523, 19.936156], [2.873189, 2.821686, 3.990878], [2.8245, 2.8245, 11.96592], [2.766012, 2.839348, 19.936683], [2.860188, 5.644253, 2.005676], [2.824524, 5.648966, 9.9716], [2.80494, 5.655436, 17.944644], [5.6966, 2.822903, 1.99849], [5.648976, 2.824466, 9.9716], [5.636665, 2.830933, 17.940924], [2.838998, -0.001474, 5.98719], [2.824476, 3.4e-05, 13.96024], [5.660809, 2.823252, 5.987378], [5.649024, 2.824534, 13.96024], [5.604662, 2.837733, 21.912361], [1.42317, 1.450412, 23.746393], [1.414626, 1.408914, 31.329069], [1.359806, 1.489022, 39.045648], [4.240447, 1.384535, 24.059756], [4.244554, 1.411421, 31.855721], [4.180233, 1.337999, 39.579747], [4.202053, 1.387014, 0.08269], [1.519, 4.321951, 23.697045], [1.412078, 4.237579, 31.329069], [1.494271, 4.30881, 39.044567], [4.329256, 4.196635, 24.060944], [4.242006, 4.240086, 31.85572], [4.331279, 4.171038, 39.585859], [4.231113, 4.218619, 0.091619], [0.344234, 5.666806, 25.815469], [0.387577, 5.648462, 33.524774], [0.386404, 5.698641, 41.236048], [2.486042, 2.900139, 25.817375], [2.446082, 2.823962, 33.521966], [2.457286, 2.883539, 41.240085], [1.302687, 1.529849, 27.982853], [1.42158, 1.413079, 35.71767], [1.25743, 1.580873, 43.380426], [4.117311, 1.300353, 27.4702], [4.240652, 1.415586, 35.19102], [4.088395, 1.272825, 42.944689], [1.531984, 4.361467, 28.009842], [1.419032, 4.233414, 35.71767], [1.584978, 4.416211, 43.391275], [4.364332, 4.109202, 27.495071], [4.238105, 4.235921, 35.191019], [4.392464, 4.081813, 42.94289], [5.538981, 0.014981, 21.915355], [5.263359, -0.015241, 29.66364], [5.272108, 0.000538, 37.383916], [5.376569, -0.042551, 45.107973], [3.194333, 2.801685, 29.669742], [3.213603, 2.825038, 37.386723], [3.022759, 2.808659, 45.09228], [5.56634, -0.001985, 23.895018], [5.652816, 0.0, 31.592395], [5.519727, -0.019278, 39.339153], [2.713189, 2.835782, 23.865801], [2.828316, 2.8245, 31.592395], [2.693199, 2.819568, 39.285122], [2.961801, 2.826735, 0.012001], [5.818801, 0.00699, 27.771482], [5.654342, 0.0, 35.454345], [5.842335, 0.027544, 43.1938], [2.995685, 2.80549, 27.711121], [2.829842, 2.8245, 35.454345], [2.991382, 2.811139, 43.13309], [2.86505, -0.077633, 25.776224], [2.870328, 0.001169, 33.524033], [2.872721, -0.100397, 41.247555], [5.672, 2.771324, 25.818894], [5.61233, 2.825669, 33.522707], [5.648739, 2.745812, 41.242607], [2.649548, 5.686683, 21.873217], [2.865588, 5.675208, 29.694778], [2.789356, 5.647831, 37.384657], [2.984915, 5.67057, 45.116775], [0.098737, 2.871643, 29.681458], [0.047355, 2.823331, 37.385982], [0.218977, 2.922155, 45.124573]]}}, "run_times": ["r²SCAN relaxation of a strained layer in the DFT code, 4 runs (20 atoms): 28 to 83 s each on 16 vCPUs (Intel Xeon).", "r²SCAN bands and permittivity of a strained layer in the DFT code, 2 runs (20 atoms): 79 to 80 s each on 16 vCPUs (Intel Xeon).", "r²SCAN, HSE06, dielectric-dependent hybrid and spin–orbit levels of a strained layer in the DFT code, 2 runs (20 atoms): 126 to 150 s each on 16 vCPUs (AMD EPYC, Intel Xeon).", "r²SCAN relaxation of the superlattice (120 atoms): 480 s on 16 vCPUs (Intel Xeon)."]}